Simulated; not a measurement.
{"formula": "AgZn2Al2", "space_group": "R-3m", "property": "orbital make-up of the electronic states", "method": {"name": "r²SCAN, with Löwdin's projections of the states", "program": "our DFT code", "known_error": "In our tests on 61 crystals, our DFT code and VASP agreed within 0.05 eV on a centre and 1 point on a share nine times in ten, but another choice of orbitals often changes a share by 10 to 60% of itself, and typically moves a centre by 0.1 eV, or by 0.3 for an early metal's d and 0.7 for a metal's p."}, "notes": ["Our DFT code projects the states on free atoms' orbitals, made orthogonal by Löwdin's method, and our own script averages over energy, so counts and shares are approximate.", "A shell's centre is the mean energy of the middle 80% of its filled states, over all its element's atoms, and its marks are the means around their 10% and 90% points. Its count includes its share of the bonds, so a formally empty shell has one too.", "In our tests against measurement (in arXiv:1505.05245 and arXiv:2007.11150), r²SCAN put the d states of Zn and Cd 1.6 to 3.2 eV too high.", "Energies are from the Fermi level, and states are counted down to −12 eV, or −17 for Zn 3d and Al 3p. A shell may have gaps between its marks, so its centre is a mean and needn't be a level. Weight in a distant band can pull a mark far out, and the centre too.", "Densities of states are of both spins, and are converged to about 5%, except beside narrow peaks and in dips. Those at the Fermi level are averaged over about 0.1 eV, so beside a steep edge they take in its tail."], "caution": "Some of these results are doubtful; see the notes after them.", "values": {"filled_shells": {"Ag 4d": {"electrons_per_atom": 9.9, "centre_eV": -5.43, "lower_mark_eV": -6.9, "upper_mark_eV": -4.1}, "Zn 3d": {"electrons_per_atom": 10.0, "centre_eV": -7.95, "lower_mark_eV": -8.4, "upper_mark_eV": -7.4}, "Al 3p": {"electrons_per_atom": 2.4, "centre_eV": -4.51, "lower_mark_eV": -9.0, "upper_mark_eV": -0.9}}, "states_at_the_fermi_level_per_eV_per_atom": 0.22, "mean_states_per_eV_per_atom_in_ranges_from_the_fermi_level": {"−1.5 to 0 eV": 0.28, "−0.3 to 0 eV": 0.23, "0 to 0.3 eV": 0.23, "0 to 1.5 eV": 0.32}, "shares_at_the_fermi_level_percent": {"Al 3p": 39, "Ag 4d": 2, "Zn 3d": 1, "the rest": 58}, "states_at_the_fermi_level_per_eV_per_atom_of_its_element": {"Ag 4d": 0.025, "Zn 3d": 0.007, "Al 3p": 0.21}}, "structure": {"cell": {"a": 2.862, "c": 32.925}, "sites": [["Ag", "3a", 0, 0, 0], ["Zn", "6c", 0, 0, 0.4], ["Al", "6c", 0, 0, 0.1321]], "relaxed_in": "r²SCAN", "starting_structure": "a calculated one from the Alexandria database"}, "ground_state": {"method": "r²SCAN", "program": "our DFT code", "energy_above_hull_meV_per_atom": 27, "magnetic_order": "none"}, "notes_on_the_results": {"notes": ["Within 1.5 eV of the Fermi level the density of states, per eV and atom and averaged over about 0.1 eV, is highest (0.40) at +1.40 eV. Within 1.5 eV of the Fermi level it is lowest (0.21) at +0.05 eV.", "The rest of the states lies in shells that aren't named, such as most elements' outer s, or in no orbital, as between the atoms. At the Fermi level it is so large that the named shells are a poor description. Most metals' empty p shells aren't projected on, so their neighbours' counts and shares take in part of that weight."]}, "run_times": {"this_property": ["Our DFT code, r²SCAN single point with density of states (5 atoms, 14×14×14 k-mesh, 26×26×26 k-mesh for the density of states): 22 s on 16 vCPUs (AMD EPYC)."]}}